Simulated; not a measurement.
{"formula": "YSnF7", "space_group": "P2_1/c", "property": "point defect", "of": {"defect": "F vacancy", "site": ["F", "4e", 0.479, 0.2268, 0.3605]}, "method": {"name": "r²SCAN supercell at one k-point, searched from several starting structures in PBEsol, corrected for its size, and set against HSE06's band edges", "program": "VASP 6.6.1, with our DFT code for the band edges and the permittivity, and pydefect 0.10.1 for the correction", "known_error": "Seven anion vacancies' levels were 0.6 eV from measured ones on average; formation energies were 0.5 eV off for Schottky and Frenkel pairs, nearly all in halides, and a like calculation of neutral oxygen vacancies was 0.8 eV off."}, "notes": ["The remaining notes are on the crystal's structure and ground state.", "The gap of a halide in r²SCAN is typically 25 to 35% too narrow, by our tests."], "caution": "Some of these results are doubtful; see the notes after them.", "structure": {"cell": {"a": 8.868, "b": 5.563, "c": 11.966, "beta": 117.62}, "sites": [["Y", "4e", 0.1866, 0.2416, 0.2654], ["Sn", "4e", 0.2719, 0.7433, 0.0431], ["F", "4e", 0.0226, 0.7415, 0.9462], ["F", "4e", 0.0327, 0.5864, 0.7332], ["F", "4e", 0.2558, 0.5448, 0.1741], ["F", "4e", 0.2723, 0.0252, 0.1426], ["F", "4e", 0.2782, 0.055, 0.4553], ["F", "4e", 0.2908, 0.5492, 0.4171], ["F", "4e", 0.479, 0.2268, 0.3605]], "relaxed_in": "r²SCAN", "starting_structure": "a calculated one from the Materials Project"}, "values": {"host_band_gap_eV": 7.67, "stable_charges": [1, 0, -1], "transition_levels": [{"charges": "+1/0", "above_valence_band_eV": 5.07, "below_conduction_band_eV": 2.6}, {"charges": "0/-1", "above_valence_band_eV": 5.28, "below_conduction_band_eV": 2.38}], "formation_energy_with_fermi_level_at_valence_band_top_eV": {"+1": -3.37, "0": 1.7, "-1": 6.99}, "formation_energy_with_fermi_level_in_mid_gap_eV": 0.47, "growth_for_these_energies": {"favours_the_defect": "most", "chemical_potentials_from_elements_at_0_K_eV": {"F": -3.21}, "in_equilibrium_with": ["solid YF₃ from the Materials Project", "solid Sn₃F₈ from the Materials Project"]}, "opposite_growth": {"chemical_potentials_from_elements_at_0_K_eV": {"F": -1.09}, "in_equilibrium_with": ["F₂ gas at 1000 K and 1 bar"], "adds_to_formation_energy_eV": 2.12}, "unpaired_electrons": {"+1": 0, "0": 1, "-1": 0}, "capture_of_a_carrier": {"charge_before": 0, "captures": "hole", "zero_phonon_line_eV": 5.07, "relaxation_energy_eV": 2.59, "mean_phonon_energy_meV": 46, "huang_rhys_factor": null, "classical_barrier_to_nonradiative_capture_eV": 0.6, "emission_peak_if_radiative_eV": 2.48, "emission_width_at_300_K_eV": 0.96}}, "ground_state": {"method": "r²SCAN", "program": "our DFT code", "energy_above_hull_meV_per_atom": 0, "magnetic_order": "none"}, "notes_on_the_results": {"notes": ["Charges from +1 to −1 were calculated, in a supercell of 72 atoms whose images lie 10.5 Å apart. There, at one mean-value k-point, away from Γ, VASP relaxed nine defect structures with PBEsol, and then, with r²SCAN, the best at each charge that the defect held. A relaxation stops, often at its first step in the second functional, once it is predicted to gain under 4 meV more in the first or 8 meV in the second, and that gain is counted. One that runs out of steps may have up to 50 meV left. The size correction (after Kumagai and Oba) uses a static permittivity of 5.8 to 6.6 by axis. Of three sites it is on the one that is lowest at a charge of +1, by 0.13 and 0.16 eV in PBEsol. Its other charges were started only there, and on another site its levels may differ. Of the seven sites that F has, only three were calculated.", "Aligned by the mean electrostatic potential, HSE06's valence-band top lies 1.08 eV below r²SCAN's, and its conduction-band bottom 0.35 eV above r²SCAN's, whose gap is 6.24 eV with the supercell's settings. These values leave out spin–orbit coupling, which hardly changes the ground state's gap. Unless it is said below, a deep level stays put while those edges move, so its depth changes by that edge's shift.", "At a charge of +1, its nearest Sn (at first 1.96 Å away) moves about 0.55 Å outwards, and its nearest Y (at first 2.30 Å away) moves about 0.15 Å outwards. At a charge of 0, with one unpaired electron and 56% of the atoms' spin on one Sn, its nearest Sn (at first 1.96 Å away) moves about 0.1 Å inwards, and its nearest Y (at first 2.30 Å away) moves about 0.1 Å outwards. At a charge of −1, its nearest Sn (at first 1.96 Å away) moves about 0.4 Å inwards, and its nearest Y (at first 2.30 Å away) moves about 0.05 Å outwards.", "At a charge of 0 the defect can capture a hole from the valence-band top, which frees 5.07 eV. The atoms then move, by 9.6 amu^½ Å in mass-weighted distance, and give 2.59 eV to phonons, so the emission peaks at 2.48 eV. Of that relaxation, 0.62 eV is the correction for the cell's size, mostly for the ions' polarisation beyond it. The motion and its forces are only those within the cell. By the forces that set off that motion, the phonons' mean energy is 46 meV, and so the Huang–Rhys factor is 57. That makes the band 0.81 eV wide at half its height in the cold, and 0.96 eV at 300 K. The two states' parabolas cross 0.60 eV up, which is the classical barrier to capture without light. Any error in HSE06's gap passes into these energies. Stiff modes rule the phonons' mean energy, and far softer ones the atoms' motion, so that Huang–Rhys factor can't be trusted. The hole is taken from its band's edge, though by this method it first traps itself in this crystal, by 1.95 eV, which would lower the zero-phonon line by as much. In our tests in GaN, this method's emission peaks were 0.15 to 0.9 eV too low.", "F₂ is taken as no richer than at 1000 K and 1 bar, and all else is at 0 K. With the Fermi level less than 3.37 eV above the valence-band top, or less than 0.68 eV below the conduction-band bottom, its energy is below zero, so it would form until it had pushed the Fermi level back.", "The charge 0 is stable by only 0.11 eV, which is within this method's error, so it may not be stable at all. HSE06 often makes so wide a gap too narrow, by a few tenths of an eV or, in the widest, by over 2 eV, so levels may lie further from one edge or both than is given, and one just inside the true gap may be missed. The edges' error also passes into the formation energies of charged states, and of those with a shallow or localised carrier."]}, "run_times": {"this_property": ["Our DFT code, r²SCAN single point (36 atoms, 24 k-points): 19 s on 4 vCPUs (Intel Xeon).", "Our DFT code, HSE06 single point (36 atoms, 12 k-points): 1.7 min on 16 vCPUs (Intel Xeon).", "Our DFT code, r²SCAN single point with band energies (36 atoms, 48 k-points, bands at 4 k-points): 18 s on 16 vCPUs (Intel Xeon).", "Our DFT code, r²SCAN DFPT Γ-point phonons, permittivity and Born charges with their ground state (36 atoms, 24 k-points, further k-points of its own for the field's response): 2.0 min on 16 vCPUs (AMD EPYC).", "pydefect, finite-size charge corrections, 10 runs: 2 to 3 s each on 4 vCPUs, summing to 23 s.", "Its runs, timed or not, include those on the perfect crystal, and any on an element, but not those behind its hull of competing phases."]}}